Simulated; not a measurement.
{"formula": "CaCuO2", "space_group": "P4/mmm", "property": "refractive index and optical absorption", "method": {"name": "r²SCAN by independent particles, moved to HSE06's gap, without excitons, local fields, phonons or spin–orbit coupling", "program": "dft", "known_error": "We have no test on magnets, and in our tests on 54 other crystals with direct gaps over 1.2 eV, it missed the refractive index measured below the gap by 3% on average."}, "notes": ["The onsets share the error of HSE06's gap. In our tests on nine magnetic oxides of copper, HSE06's gap was always wider than the measured one, by 1.4 eV on average.", "The remaining notes are on the crystal's structure and ground state.", "A non-collinear magnetic order, of which none was calculated, may be lower.", "r²SCAN can choose the wrong magnetic order, or give one to a crystal that really has none."], "caution": "Some of these results are doubtful; see the notes after them.", "structure": {"cell": {"a": 3.833, "c": 3.165}, "sites": [["Ca", "1a", 0, 0, 0], ["Cu", "1d", 0.5, 0.5, 0.5], ["O", "2e", 0, 0.5, 0.5]], "relaxed_in": "r²SCAN", "starting_structure": "a calculated one from the Materials Project"}, "values": {"refractive_index_at_long_wavelengths": 2.47, "electronic_permittivity": 6.1, "refractive_index_at_589_nm": 2.76, "refractive_index_at_589_nm_by_polarisation": {"across c": 3.08, "along c": 1.98}, "birefringence_at_long_wavelengths": 0.758, "birefringence_at_589_nm": 1.092, "abbe_number": null, "onset_of_direct_absorption_at_1_per_μm_eV": 3.21, "onset_above_band_gap_eV": 0.84, "onset_of_direct_absorption_at_10_per_μm_eV": 3.24, "direct_absorption_at_589_nm_per_μm": 0, "efficiency_of_an_ideal_solar_cell_0.5_μm_thick_by_direct_absorption_percent": 1.9}, "ground_state": {"method": "r²SCAN", "program": "dft", "energy_above_hull_meV_per_atom": 8, "magnetic_order": "antiferromagnetic"}, "notes_on_the_results": {"notes": ["Every transition is moved up by 2.04 eV, which makes the least direct gap 3.07 eV, as in HSE06. The band gap in HSE06 is 2.38 eV, and without phonons nothing is absorbed between the two.", "The transition across r²SCAN's least direct gap is forbidden or nearly so: its Kane energy 2|p|²/m is under 0.01 eV. The first transition at that point whose mean Kane energy is 1 eV or more lies 3.04 eV higher.", "The polarisations' onsets lie close together: their spread, from where one reaches 1 per μm to where all do, is 0.06 eV.", "Up to 10 eV, the mean ε₂, smoothed, has peaks of 27 at 3.4 eV and 3.3 at 6.5 eV.", "The mean index rises by 0.3370 from 656 to 486 nm, for an Abbe number of 5.2, which doesn't count, since the crystal absorbs at or near those wavelengths.", "Sunlight (AM1.5G) offers 7.8 mA/cm² above the band gap of 2.38 eV, of which a film 500 nm thick on a mirror, with no reflection at its front, absorbs 1.0. With only the radiative loss of a perfect absorber with that gap, a film's efficiency would be 1.9%. That counts only direct absorption. With so indirect a gap a real film also absorbs with a phonon's help, as silicon does, and could be far more efficient. That is as uncertain as the absorption near the edge.", "The shift exceeds the gap that it corrects, so the strength of the absorption near the edge is uncertain. Where that absorption is strong, the index is uncertain too, even at long wavelengths. In a magnet one shift for all transitions is crude, and those within an ion's own shell, which colour many such crystals, are missing.", "The remaining notes are on the crystal's structure and ground state.", "Learned potentials relaxed some other structures of this formula and put them higher, and DFT didn't calculate them, so one may still be lower.", "Without a U, the gap in r²SCAN of a compound with moments on an open d shell can be several times too narrow."]}, "run_times": {"this_property": ["HSE06 single point with band energies (8 atoms, 5×5×5 k-mesh, bands at 5 k-points, spin-polarised): 2.3 min on 16 vCPUs (Intel Xeon).", "r²SCAN single point with independent-particle optics, 2 runs (8 atoms, 8×8×8 k-mesh, spin-polarised): 29 s (1 k-point for the optics, 21 empty bands) and 4.5 min (32 empty bands) on 4 vCPUs (Intel Xeon).", "Together these used 57 vCPU-minutes."]}}